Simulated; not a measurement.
{"formula": "InGaAs2", "space_group": "I-42d", "property": "effective masses", "method": {"name": "r²SCAN+rVV10 without spin–orbit coupling or phonons, as the bare bands' conductivity masses, averaged over each edge's carriers at 300 K", "program": "The DFT code and BoltzTraP2 26.3.1", "known_error": "In our tests against HSE06 with spin–orbit coupling, r²SCAN's mean masses were 8% off for the electrons of 12 semiconductors and 13% off for the holes of nine, which were mostly too light."}, "notes": ["A carrier's mass is the harmonic mean over directions.", "The distance to the next band is the least at one k-point, among the states within 0.1 eV of the edge.", "A density-of-states mass gives the effective density of states at 300 K, and can lie under the conductivity mass where a band isn't parabolic.", "Spin–orbit coupling on its heavy atoms can change the masses markedly."], "caution": "The crystal's structure or ground state is in some doubt; see the notes after the results.", "values": {"electron_mass_mₑ": 0.039, "electron_masses_by_direction_mₑ": {"in the ab plane": 0.039, "along c": 0.038}, "electron_density_of_states_mass_mₑ": 0.035, "effective_density_of_conduction_states_at_300_K_per_cm3": 1.6e+17, "conduction_bottom_at": "Γ", "distance_to_the_next_conduction_band_eV": 1.09, "hole_mass_mₑ": 0.4, "hole_masses_by_direction_mₑ": {"in the ab plane": 0.41, "along c": 0.39}, "hole_density_of_states_mass_mₑ": 1.0, "effective_density_of_valence_states_at_300_K_per_cm3": 2.6e+19, "valence_top_at": "Γ", "distance_to_the_next_valence_band_eV": 0.0}, "structure": {"cell": {"a": 5.875, "c": 11.656}, "sites": [["In", "4a", 0, 0, 0], ["Ga", "4b", 0, 0, 0.5], ["As", "8d", 0.2757, 0.25, 0.125]], "relaxed_in": "r²SCAN+rVV10", "starting_structure": "a calculated one from the Alexandria database"}, "ground_state": {"method": "r²SCAN+rVV10", "program": "dft", "energy_above_hull_meV_per_atom": 8, "magnetic_order": "none"}, "notes_on_the_results": {"notes": ["The remaining notes are on the crystal's structure and ground state.", "Only estimates put some other structures of this formula higher, so one may still be lower. They rest partly on a stored DFT result in the DFT code's r²SCAN, shifted by a fit to the scale of the DFT code's r²SCAN+rVV10, and partly on a structure that a learned potential relaxed, and DFT didn't.", "At its size, the gap in r²SCAN+rVV10 is typically 20 to 40% too narrow, by our tests, and can be under half the real one."]}, "run_times": {"this_property": ["r²SCAN+rVV10 single point with band energies (8 atoms, 147 k-points, bands at 30 k-points): 18 s on 4 vCPUs (AMD EPYC).", "r²SCAN+rVV10 single point with band energies, 5 runs (8 atoms, 147 k-points): from 8 s (bands at 112 k-points) to 31 s (bands at 320 k-points) on 16 vCPUs, summing to 1.9 min.", "BoltzTraP2, band interpolation and Boltzmann transport (8 atoms, 4 bands, 631 irreducible k-points): 16 s on 4 vCPUs (AMD EPYC).", "Together these used 33 vCPU-minutes."]}}